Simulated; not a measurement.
{"material": "amorphous Ag₁₅Se₆₀Te₂₅", "nominal_atomic_percent": {"Ag": 15.0, "Se": 60.0, "Te": 25.0}, "how_its_cells_were_made": "The learned potential PET-MAD-S 1.6 cooled 6 melts of about 100 atoms (starting temperature 700 to 900 K) at 5.8 to 6.9 K/ps, under 1 GPa and with its pressure corrected to DFT's, to 45% of their starting temperature, and then to 300 K in a few ps. VASP, in r²SCAN+rVV10 without spin, then relaxed each glass's atoms and volume at 0 K. The melts were cooled under a load, which was chosen to bring six trial glasses near their measured densities. So fast a quench leaves more disorder than a real glass has, and the composition may really crystallise or unmix.", "cell": "Number 3 of 6. One cell's values scatter about the glass's.", "atoms_in_the_cell": {"Ag": 14, "Se": 58, "Te": 24}, "structure": {"method": "A learned potential's quench, last relaxed in r²SCAN+rVV10 by our DFT code.", "cubic_cell_side_angstrom": 13.903, "positions_angstrom": {"Ag": [[3.52, 3.04, 6.41], [2.26, 11.63, 8.67], [11.12, 2.49, 4.74], [3.47, 9.48, 3.18], [7.98, 10.4, 11.36], [5.66, 2.97, 11.26], [3.93, 1.1, 0.16], [0.73, 6.87, 4.86], [6.21, 6.48, 4.79], [10.06, 8.28, 6.95], [9.18, 11.82, 13.71], [9.54, 0.03, 4.5], [13.09, 12.38, 1.8], [5.71, 8.72, 8.57]], "Se": [[5.12, 9.3, 11.05], [7.84, 1.93, 4.94], [6.29, 2.46, 0.05], [2.75, 9.26, 13.65], [3.85, 9.51, 6.69], [0.93, 9.14, 3.18], [11.79, 0.74, 12.5], [13.8, 8.73, 6.62], [7.19, 10.16, 13.89], [4.58, 6.14, 8.76], [7.82, 4.41, 10.85], [4.79, 12.57, 0.76], [1.41, 12.0, 12.09], [8.92, 4.44, 13.0], [8.77, 11.28, 4.46], [1.52, 1.36, 7.51], [5.99, 9.27, 3.35], [1.06, 13.52, 0.15], [11.3, 10.34, 12.61], [4.08, 0.88, 11.3], [7.42, 7.94, 6.56], [3.01, 11.74, 1.93], [10.42, 5.75, 7.28], [6.52, 13.06, 2.52], [10.45, 2.78, 9.88], [8.61, 7.77, 10.98], [5.23, 12.9, 4.41], [13.03, 10.12, 0.29], [10.26, 9.11, 2.43], [3.37, 4.51, 11.88], [9.6, 12.79, 11.21], [13.72, 4.18, 11.19], [1.85, 7.43, 0.92], [2.72, 1.37, 2.59], [1.88, 3.85, 10.12], [0.07, 1.48, 12.99], [0.33, 10.48, 5.11], [1.29, 13.55, 10.32], [12.58, 2.14, 2.35], [13.71, 6.37, 11.98], [12.08, 0.08, 5.61], [7.78, 0.76, 13.35], [5.33, 2.5, 8.14], [2.9, 5.67, 7.24], [12.13, 8.19, 1.4], [2.97, 8.39, 11.4], [0.03, 13.53, 4.22], [8.49, 5.73, 3.73], [12.28, 7.27, 10.25], [2.79, 3.42, 13.83], [10.04, 10.05, 8.97], [10.79, 5.3, 1.51], [4.74, 12.45, 8.16], [8.52, 0.35, 7.71], [10.75, 10.38, 5.35], [12.78, 13.43, 9.85], [7.76, 10.84, 8.72], [5.92, 6.37, 13.86]], "Te": [[12.62, 1.84, 8.74], [8.01, 0.63, 10.36], [11.37, 11.78, 7.42], [13.61, 4.7, 6.32], [6.25, 6.72, 11.46], [7.88, 3.4, 2.84], [5.48, 12.82, 10.53], [2.22, 5.32, 2.93], [4.67, 1.67, 4.17], [1.37, 3.11, 4.68], [10.4, 13.0, 1.96], [3.58, 7.45, 5.23], [6.69, 4.57, 7.94], [1.46, 9.01, 8.78], [10.43, 1.58, 0.75], [10.05, 6.76, 12.99], [8.12, 8.12, 1.1], [9.33, 2.82, 7.49], [13.1, 9.64, 10.49], [5.05, 4.69, 3.09], [13.15, 4.42, 1.32], [6.52, 10.2, 5.69], [1.86, 13.13, 6.23], [11.1, 5.29, 4.88]]}}, "density": {"method": "The volume that VASP's r²SCAN+rVV10 gave after the learned potential's quench.", "known_error": "It was about 4% under the measured density in 32 chalcogenide glasses and films.", "g_per_cm3": 5.66}, "thermal_conductivity": {"method": "Calculated by the harmonic theory of Allen and Feldman, in r²SCAN+rVV10 without spin, by our plane-wave PAW DFT code. That relaxed the cell's atoms again at its volume, to 0.003 eV/Å, and found its force constants by perturbation theory, at 420 eV and Γ. They were interpolated to 4×4×4 wavevectors. The long-ranged forces of the Born charges are left out in this cell, where the filled and empty levels at that k-point, which may be a defect's, lie within 0.5 eV, and the levels there are smeared by 0.05 eV. A mode's diffusivity sums its couplings to the others by the heat flux, and we gave that sum's delta function a Gaussian's standard deviation of 0.32 meV, which is four spacings of the lower half of the modes. The modes have Bose–Einstein statistics, and the structure is frozen at every temperature. Anharmonicity, the long free paths of sound waves, any electrons' heat and a film's interfaces are left out.", "known_error": "It usually reads low, and it failed its check on changes. For about 35 chalcogenide glasses and films at room temperature, it gave a median of about 0.75 of the measured value, and 0.6 to 1.15 for eight in ten. Most bulk selenides read about 0.7, as did Ge₂Sb₂Te₅, the best-measured film, while one laboratory's films and two Te-rich glasses mostly read high. It followed the changes among bulk Ge–Ga–Se glasses, but among like tellurides it did worse than assuming none. Other temperatures are unchecked, and many such glasses soften or crystallise below 600 K.", "at_300_k_w_per_m_k": 0.179, "along_x_y_and_z_at_300_k_w_per_m_k": [0.174, 0.18, 0.184], "by_temperature_w_per_m_k": {"100 K": 0.167, "150 K": 0.175, "200 K": 0.177, "250 K": 0.179, "300 K": 0.179, "400 K": 0.18, "500 K": 0.181, "600 K": 0.181}}, "run_times": ["r²SCAN+rVV10 relaxation, perturbation theory and Allen–Feldman sums in our DFT code (96 atoms): 3,382 s on 16 vCPUs (AMD EPYC)."]}